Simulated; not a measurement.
{"formula": "BaGe(PO4)2", "space_group": "C2/m", "property": "effective masses", "method": {"name": "r²SCAN without spin–orbit coupling or phonons, as the bare bands' conductivity masses, averaged over each edge's carriers at 300 K", "program": "The DFT code and BoltzTraP2 26.3.1", "known_error": "In our tests against HSE06 with spin–orbit coupling, r²SCAN's mean masses were 8% off for the electrons of 12 semiconductors and 13% off for the holes of nine, which were mostly too light."}, "notes": ["A carrier's mass is the harmonic mean over directions.", "The distance to the next band is the least at one k-point, among the states within 0.1 eV of the edge.", "Coordinates of k are in the reciprocal axes of the conventional cell.", "The remaining notes are on the crystal's structure and ground state.", "The gap in r²SCAN is typically 20 to 30% too narrow, by our tests."], "values": {"electron_mass_mₑ": 0.65, "electron_masses_by_direction_mₑ": {"along b": 0.47, "at 29° from c": 0.74, "at 29° from the normal to the bc plane": 0.92}, "electron_density_of_states_mass_mₑ": 0.65, "effective_density_of_conduction_states_at_300_K_per_cm3": 1.3e+19, "conduction_bottom_at": "Γ", "distance_to_the_next_conduction_band_eV": 1.47, "hole_mass_mₑ": 2.4, "hole_masses_by_direction_mₑ": {"along b": 1.3, "at 32° from c": 2.2, "at 32° from the normal to the bc plane": 19}, "hole_density_of_states_mass_mₑ": 5.1, "effective_density_of_valence_states_at_300_K_per_cm3": 2.9e+20, "valence_top_at": "zone-boundary point k = (1, 0, 0)", "distance_to_the_next_valence_band_eV": 0.07}, "structure": {"cell": {"a": 7.977, "b": 5.092, "c": 7.735, "beta": 95.08}, "sites": [["Ba", "2a", 0, 0, 0], ["Ge", "2c", 0, 0, 0.5], ["P", "4i", 0.3695, 0, 0.696], ["O", "4i", 0.2292, 0, 0.5492], ["O", "4i", 0.3175, 0, 0.8795], ["O", "8j", 0.0188, 0.253, 0.3243]], "relaxed_in": "r²SCAN", "starting_structure": "a measured one from the Crystallography Open Database"}, "ground_state": {"method": "r²SCAN", "program": "dft", "energy_above_hull_meV_per_atom": 0, "magnetic_order": "none"}, "run_times": {"this_property": ["r²SCAN single point with band energies, 5 runs (12 atoms, 64 k-points): from 5 s (bands at 105 k-points) to 12 s (bands at 320 k-points) on 16 vCPUs, summing to 42 s.", "BoltzTraP2, band interpolation and Boltzmann transport (12 atoms, 3 bands, 611 irreducible k-points): 7 s on 4 vCPUs (AMD EPYC).", "Together these used 12 vCPU-minutes."]}}